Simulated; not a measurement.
{"film": "amorphous InGaZnO₄ (cooled at 270 K/ps)", "defect": "an oxygen vacancy", "method": "Plane-wave PAW DFT in VASP 6.6.1, with the potentials In_d, Ga_d_GW, Zn, O and H, at 450 eV, in a periodic amorphous cell of about 72 metal atoms, made self-consistent at the one k-point (¼, ¼, ¼). Each run begins with a rough one in PBEsol, which in a charged cell gives a BRMIX warning, as it starts from neutral atoms. Every run is a single point at a structure that r²SCAN relaxed in our DFT code, in a cell that a learned potential had quenched. A defect's structure is a minimum from a search about one site. It needn't be the lowest there, nor its charge the stable one. The cell has one defect for about 100 O, and a uniform background cancels any charge. Its O are matched to the perfect film's by the least movement, which also names any vacant site, and a distance from the defect is from the nearest of that site and its H. r²SCAN and LAK are meta-GGAs, and HSE06 is a screened hybrid. A shift is a core electron's binding energy, as XPS sees it, less its element's mean in the perfect cell. An initial-state shift has no hole, and is that of the depth of r²SCAN's 1s level, for the metals too. A shift with the hole comes from the cost in total energy of taking an electron from one atom's O 1s, In 3d, Ga 2p or Zn 2p shell and out of the cell, while the valence electrons relax, without spin, and the atoms and the other core electrons are held. That cost less the 1s level's depth is set against its mean over eight O, or two atoms of that metal, drawn at random from the perfect cell, and the difference is added to the initial-state shift. A defect's cell is aligned with the perfect one on the levels of the half of the atoms that lie furthest from the defect. The atoms described are any hydroxyl's O, the nearest metal to any H on metal and, where electrons are trapped, the nearby metal or pair of metals whose spheres gain most s electrons in r²SCAN. Beside an H, those must also match the metals that hold the electrons in our DFT code. If that leaves no O or no metal, the most changed one is added, which is that within 4 Å whose 1s level the defect moves most, up or down. In, Ga and Zn count as bonded to O within 2.65, 2.35 and 2.5 Å, and to H within 2.45, 2.2 and 2.25, and H to O within 1.3.", "film's_making": "The film is modelled by 8 cubic, periodic and stoichiometric cells of 168 atoms, with no surface and no hydrogen of their own. A learned potential cooled each from a melt, at 270 K/ps from 1,900 to 700 K, at no pressure. r²SCAN relaxed the cells to zero pressure, though a cube keeps a shear stress of about 1 GPa, and aged them: it put a vacancy (neutral, and +2) or a proton at each O, or a hydride beside each metal atom, relaxed, undid that and relaxed again, and kept any form that was over 0.04 eV lower with no O–O or metal–metal bond. A wider search can still find lower ones. A sputtered or ALD film isn't made so, and its structure may differ.", "known_errors": "An initial-state shift can have the wrong sign beside a defect: in our first 450 or so defects, r²SCAN's hole added 0.4 to 1.0 eV at a hydroxyl, and took 0.3 to 1.0 eV from a metal with trapped electrons, 0.2 ± 0.1 from a hydride's metal and 0.1 ± 0.2 from an O beside a vacancy. Beside a charged defect that was alone, with no free carriers, the shifts would be roughly 0.2 eV higher for each positive charge and lower for each negative one, which can be 100% of them, and that isn't added. The few drawn atoms leave the zero of the shifts with a hole unsure by about 0.04 eV, or 8% of a shift of 0.5 eV. In five defects' cells, a cutoff of 600 eV or four k-points moved r²SCAN's shifts by at most 0.01 eV, or 2% of their mean size. Between gases, such shifts were within about 5% of those of PySCF with all electrons, though each metal had only two or three gases. No larger cell was tried, and no second code has repeated a film.", "lab_check": "Against hydroxyls' measured O 1s shifts in eight crystalline hydroxides and oxyhydroxides, r²SCAN's were 14% (0.16 eV) off on average, mostly too small, which passes our bar of 25%. LAK's and HSE06's were 12% off. In amorphous InGaZnO₄, ZnGa₂O₄ and ZnAl₂O₄, seven separations of O 1s from a metal's line, less the same in that metal's own oxide, were 92% (0.23 eV) off in r²SCAN, which misses that bar, though the sources themselves scatter by 0.1 to 0.3 eV. The shifts of metal–metal bonds in GaSe and InSe had the right sign and were 33% too small, but are too few for a test. No shift at a vacancy or a hydride was checked.", "series": "XPS shifts: oxygen vacancies in amorphous InGaZnO₄ (cooled at 270 K/ps)", "cell": {"name": "cell 8, site 156", "atoms_with_no_defect": "In24 Ga24 Zn24 O96", "side_Å": 12.96, "film's_density_g/cm³": 5.75}, "charge": "0", "metals_about_the_vacant_site_in_the_perfect_film": "InGaZn2", "atoms_within_4_Å_of_the_defect_or_described_below,_by_their_numbers_in_this_cell,_xyz_in_Å": "the vacant site: 0.00 0.00 0.00; In 16: 0.48 0.73 -1.33; Zn 67: 0.01 1.07 1.39; Ga 37: 1.92 -1.13 0.54; O 73: 1.52 -1.28 -1.24; O 140: 1.91 0.53 1.53; O 165: -1.26 -0.34 2.30; Zn 50: -2.65 -0.41 0.92; O 123: 0.98 -2.26 1.61; O 130: -1.08 0.74 -2.71; O 103: 2.65 1.38 -1.11; O 119: -2.94 1.38 0.12; O 155: -3.01 -1.33 -0.78; Ga 31: -0.50 -2.08 2.62; Ga 35: 2.82 1.89 0.61; Zn 55: -2.86 0.56 -1.91; O 127: -1.07 2.44 2.26; Ga 24: -2.08 2.91 0.79; O 111: 0.67 2.81 -2.49; In 14: -2.07 -2.51 -2.29; O 82: -0.47 -1.97 -3.43", "about_this_form": ["In r²SCAN this form's highest filled level lies 0.3 to 0.7 eV under the conduction edge. ", "The perfect film here is a lower form of the cell, to which the search for this defect led, though the drawn atoms are the first form's.", "Ga 37 gains under 0.2 e of Bader charge in our DFT code's r²SCAN, or a tenth of the two trapped electrons, so it isn't counted as sharing them."], "atoms": [{"line": "O 1s of atom 82", "is": "the most changed O within 4 Å", "neighbours_(and_how_many_O_each_metal_has)": "In at 2.03 Å (5 O), In at 2.04 Å (5 O), In at 2.36 Å (6 O)", "from_the_defect_Å": 3.99, "in_the_perfect_film": "In at 2.09 Å (6 O), In at 2.10 Å (5 O), In at 2.30 Å (6 O)", "moved_from_there_Å": 0.32, "initial-state_shift_in_r²SCAN_eV": -0.95, "of_which_the_change_from_the_perfect_film_eV": -0.43, "shift_with_the_hole_eV": {"r²SCAN": -1.01, "LAK": -1.04, "HSE06": -1.06}}, {"line": "In 3d of atom 16", "is": "a metal with a share of the trapped electrons", "neighbours": "O at 2.09, 2.27, 2.28 and 2.39 Å; nearest metal Zn at 2.77 Å", "from_the_defect_Å": 1.59, "in_the_perfect_film": "O at 2.05, 2.09, 2.18, 2.30, 2.33 and 2.43 Å; nearest metal Ga at 2.95 Å", "moved_from_there_Å": 1.1, "s_electrons_gained_in_r²SCAN": 0.17, "initial-state_shift_in_r²SCAN_eV": 0.26, "of_which_the_change_from_the_perfect_film_eV": 0.06, "shift_with_the_hole_eV": {"r²SCAN": -0.29, "LAK": -0.32, "HSE06": -0.38}}, {"line": "Ga 2p of atom 37", "is": "a metal that gains s electrons but holds little of the trapped ones", "neighbours": "O at 1.81, 1.84, 1.84 and 1.93 Å; nearest metal In at 3.00 Å", "from_the_defect_Å": 2.29, "in_the_perfect_film": "O at 1.83, 1.88, 1.90, 2.03 and 2.04 Å; nearest metal Zn at 2.91 Å", "moved_from_there_Å": 0.26, "s_electrons_gained_in_r²SCAN": 0.05, "initial-state_shift_in_r²SCAN_eV": 0.08, "of_which_the_change_from_the_perfect_film_eV": 0.32, "shift_with_the_hole_eV": {"r²SCAN": 0.0, "LAK": -0.01, "HSE06": -0.03}}], "other_atoms_within_4_Å": {"columns": "the atom (and its neighbours), its distance from the defect in Å, its initial-state shift in r²SCAN, and the change in that from the perfect film, in eV", "rows": ["Zn 67 (3 O, was 4 O) 1.75 0.72 0.35", "O 73 (In2Ga) 2.35 0.02 0.28", "O 140 (Ga2Zn, was Ga3Zn) 2.50 0.28 0.14", "O 165 (Ga2Zn2) 2.64 1.12 0.26", "Zn 50 (4 O) 2.83 0.33 0.23", "O 123 (Ga2Zn) 2.94 0.06 0.22", "O 130 (In2GaZn) 3.01 -0.39 -0.40", "O 103 (InGa2) 3.19 -0.12 -0.13", "O 119 (GaZn3) 3.25 0.31 -0.34", "O 155 (In2Zn2, was In2Zn) 3.38 0.20 0.29", "Ga 31 (4 O) 3.38 0.10 0.10", "Ga 35 (4 O) 3.45 0.15 0.07", "Zn 55 (6 O, was 4 O) 3.49 -0.36 -0.37", "O 127 (GaZn2) 3.49 0.05 -0.16", "Ga 24 (4 O) 3.66 -0.17 -0.05", "O 111 (In2GaZn, was InGaZn) 3.81 0.31 0.33", "In 14 (5 O) 3.98 -0.36 -0.01"]}, "initial-state_shifts_in_r²SCAN_of_the_cell's_95_O": {"mean_change_from_the_perfect_film_of_the_11_within_4_Å_eV": 0.01, "greatest_eV": {"here": 1.12, "at_the_same_sites_in_the_perfect_film": 0.85}, "number_over_+0.8_eV": {"here": 2, "at_the_same_sites_in_the_perfect_film": 2}}, "mean_seconds_for_one_hole_on_16_vCPUs,_with_the_last_two_starting_from_r²SCAN's_orbitals": {"the start in PBEsol": 285, "r²SCAN": 543, "LAK": 593, "HSE06": 3442}, "run_times": ["r²SCAN ground state, with core levels and field gradients, in VASP, 2 runs (167 to 168 atoms): 674 to 839 s each on 16 vCPUs (Intel Xeon).", "single points with a core hole in r²SCAN, then LAK, then HSE06, in VASP, 3 runs (167 atoms): 3,588 to 5,985 s each on 16 vCPUs (AMD EPYC, Intel Xeon).", "LAK ground state, with core levels and field gradients, in VASP (167 atoms): 897 s on 16 vCPUs (AMD EPYC).", "HSE06 ground state, with core levels and field gradients, in VASP (167 atoms): 4,254 s on 16 vCPUs (AMD EPYC)."]}